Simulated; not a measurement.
{"formula": "LaAl2", "space_group": "Fd-3m", "property": "relaxed structure and formation energy", "method": {"name": "r²SCAN", "program": "our DFT code", "known_error": "On alloys and other crystals with few anions or none in our tests, it missed measured formation enthalpies by 0.05 eV per atom and volumes by 1.5% on average."}, "notes": ["A learned potential took the relaxation's first steps, and DFT finished it. No distortion of lower symmetry was looked for, except any that an order of spins or orbitals brings, so the crystal may be unstable against one.", "The hull is built from a list of measured and predicted phases of these elements, in the same method. Most of those were relaxed by a learned potential and then loosely by DFT, which in a few left the potential's cell as it was.", "The states at the Fermi level are averaged over about 0.1 eV.", "The formation energy is relative to double hcp La and fcc Al."], "values": {"formation_energy_eV_per_atom": -0.541, "energy_above_hull_meV_per_atom": 0, "cohesive_energy_eV_per_atom": 4.25, "band_gap_eV": 0.0, "states_at_fermi_level_per_eV_per_atom": 0.62, "unenhanced_sommerfeld_coefficient_mJ_per_K2_per_mol_of_atoms": 1.46, "density_g_per_cm3": 4.76, "volume_Å3_per_atom": 22.42, "magnetic_order": "none", "dimensions_of_bonding": 3, "is_polar": false, "nearest_neighbours_Å": {"Al–Al": 2.88, "La–Al": 3.37}, "neighbours": {"La": "12 Al at 3.37 Å and 4 La at 3.52 Å", "Al": "6 Al at 2.88 Å and 6 La at 3.37 Å [icosahedron]"}, "lowest_mixture_of_other_formulas": [{"formula": "LaAl3", "space_group": "P6_3/mmc", "share_of_atoms": 0.667, "formation_energy_eV_per_atom": -0.481, "structure_is_from": "the Materials Project"}, {"formula": "LaAl", "space_group": "Cmcm", "share_of_atoms": 0.333, "formation_energy_eV_per_atom": -0.466, "structure_is_from": "the Materials Project"}], "energy_above_that_mixture_meV_per_atom": -65}, "measured": ["The measured Debye temperature is 352 K (quoted by Liu et al., arXiv:2301.12773, 2023).", "The measured melting point is 1678 K, from an assessed phase diagram (assessed by the Alloy Phase Diagram Program).", "The measured superconducting critical temperature is 3.29 K, from the heat capacity, on a polycrystal (Hungsberg, thesis, 1970).", "The measured Sommerfeld coefficient is 11 mJ/K² per mole of formula units, from the low-temperature heat capacity, on a polycrystal (Hungsberg, thesis, 1970).", "Measured: Sommerfeld coefficient 3.67 mJ/(K² mol of atoms) (from the low-temperature heat capacity, on a polycrystal).", "Measured: Sommerfeld coefficient 3.67 mJ/(K²·mol of atoms) (cubic Laves, specific heat).", "Measured: density 4.74 g/cm³ (X-ray density).", "Measured: formation enthalpy -36 kcal/mol (298 K).", "Measured: formation enthalpy -36 kcal/mol, or -0.52 eV/atom (298 K).", "Measured: formation enthalpy -0.522 eV/atom (298 K)."], "structure": {"origin_choice": 2, "cell": {"a": 8.134}, "sites": [["La", "8a", 0.125, 0.125, 0.125], ["Al", "16d", 0.5, 0.5, 0.5]], "relaxed_in": "r²SCAN", "before_relaxation": {"source": "a calculated one from the Materials Project", "space_group": "Fd-3m", "origin_choice": 2, "cell": {"a": 8.129}, "sites": [["La", "8a", 0.125, 0.125, 0.125], ["Al", "16d", 0.5, 0.5, 0.5]]}}, "notes_on_the_results": {"notes": ["Only estimates put some other structures of this formula higher, so one may still be lower. They rest partly on a stored DFT result in VASP's r²SCAN, shifted by a fit to the scale of our DFT code's r²SCAN, and partly on a structure that a learned potential relaxed, and DFT didn't. The nearest are in space groups P6/mmm and Imma, and are estimated to lie about 30 and 45 meV per atom higher.", "The relaxed crystal is itself among the listed phases, one from the Materials Project, and the Materials Project or the COD lists a sample in its space group.", "No lower state came from starting with parallel or opposed spins."]}, "run_times": {"relaxation_and_ground_state": ["Our DFT code, r²SCAN single point, 10 runs: from 1 s (6 atoms, 6×6×6 k-mesh, light settings) to 37 s (12 atoms, 108 k-points, spin-polarised, light settings) on 4 vCPUs, summing to 1.8 min.", "Our DFT code, r²SCAN relaxation (6 atoms, 7×7×7 k-mesh, 4 steps): 10 s on 4 vCPUs (Intel Xeon Platinum 8488C).", "Our DFT code, r²SCAN single point with band energies (6 atoms, 7×7×7 k-mesh, bands at 72 k-points): 4 s on 4 vCPUs (AMD EPYC 9R45).", "Together these used 8.1 vCPU-minutes."]}}